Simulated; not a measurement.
{"formula": "CdTe", "space_group": "Pbca", "property": "Bader charges", "method": {"name": "r²SCAN+rVV10, with Bader's analysis of the density", "program": "our DFT code", "known_error": "In our tests on over 100 crystals, our DFT code's and VASP's mean charges of an element differed by 0.01 e in the median, and by about 0.3 e at most, in perchlorates, where our DFT code's match a calculation with all the electrons."}, "notes": ["A Bader charge is not an oxidation state: in a salt it's usually smaller, and in an alloy it also counts how the atoms share the space.", "Our own script averages the atoms' charges, and gives any maximum of the density on a bond between two like atoms of a non-metal or metalloid to those atoms.", "The values leave out spin–orbit coupling.", "The remaining notes are on the crystal's structure and ground state.", "The gap in r²SCAN+rVV10 is typically 20 to 30% too narrow, by our tests.", "With spin–orbit coupling a gap in r²SCAN+rVV10 is usually too narrow, so it needn't be nearer the real one than the gap without."], "caution": "The crystal's structure or ground state is in some doubt; see the notes after the results.", "structure": {"cell": {"a": 7.457, "b": 9.332, "c": 8.033}, "sites": [["Cd", "8c", 0.1357, 0.1504, 0.1057], ["Te", "8c", 0.2384, 0.611, 0.4313]], "relaxed_in": "r²SCAN+rVV10", "starting_structure": "a calculated one from the Alexandria database"}, "values": {"mean_charges_e": {"Cd": 0.62, "Te": -0.62}, "mean_basin_volumes_Å3": {"Cd": 24.6, "Te": 45.2}}, "ground_state": {"method": "r²SCAN+rVV10", "program": "our DFT code", "energy_above_hull_meV_per_atom": 53, "magnetic_order": "none"}, "notes_on_the_results": {"notes": ["The remaining notes are on the crystal's structure and ground state.", "The crystal's relaxation moved far from the starting structure.", "The crystal lies 53 meV per atom above another structure of this formula, a measured one (COD 9008840) in space group F-43m.", "The ground state's band edges weren't searched for again with spin–orbit coupling, so its gap with that may be too wide."]}, "run_times": {"this_property": ["Our DFT code, r²SCAN+rVV10 single point with Bader charges (16 atoms, 72 k-points): 18 s on 16 vCPUs (AMD EPYC)."]}}